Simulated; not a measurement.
{"formula": "CuCl", "space_group": "F-43m", "property": "relaxed structure and ground state", "method": {"name": "PBE+D3", "program": "dft", "in_general": "The crystal is relaxed with density functional theory in a plane-wave PAW code, using PBE+D3, with spin. That is PBE, a GGA functional, with the D3(BJ) correction for dispersion forces. DFT starts from a learned potential's guess (PET-MAD or PET-OMat) where that lies near the starting structure, and from the starting structure too where the guess goes far. A few collinear magnetic orders are tried wherever a moment survives, and the relaxation keeps the starting symmetry unless such an order lowers it. All this is at 0 K, for perfectly ordered crystals, without zero-point energy, spin–orbit coupling or a Hubbard U."}, "structure": {"cell": {"a": 5.336}, "sites": [["Cu", "4a", 0, 0, 0], ["Cl", "4c", 0.25, 0.25, 0.25]], "relaxed_in": "PBE+D3", "starting_structure": "a measured one from the Crystallography Open Database", "before_relaxation": {"space_group": "F-43m", "cell": {"a": 5.42}, "sites": [["Cu", "4a", 0, 0, 0], ["Cl", "4c", 0.25, 0.25, 0.25]]}}, "values": {"volume_Å3_per_atom": 18.99, "density_g_per_cm3": 4.33, "formation_energy_eV_per_atom": -0.388, "band_gap_eV": 0.62, "least_direct_gap_eV": 0.62, "magnetic_order": "none"}, "measured": ["Measured at an unlisted temperature: a = 5.420 Å (Hull and Keen, Physical Review B, 1994; COD 9013925). The relaxed volume is 4.6% smaller."], "notes_on_the_results": {"notes": ["Relaxed CuCl: space group F-43m, 2 atoms in the primitive cell, 18.99 Å³ per atom, 4.33 g/cm³", "Neighbours: Cu has 4 Cl at 2.31 Å [CuCl₄ tetrahedron]. Cl has 4 Cu at 2.31 Å. The shortest Cu–Cu distance is 3.77 Å.", "Formation energy: −0.388 eV per atom, from fcc Cu (space group Fm-3m) and Cl₂ molecules.", "Magnetism: no moments. No lower state came from starting with parallel or opposed spins.", "Band gap (PBE+D3): 0.62 eV, direct, at Γ."]}, "run_times": {"this_calculation": ["PBE+D3 single point, 6 runs: from 1 s (2 atoms, 8×8×8 k-mesh, light settings) to 4 s (4 atoms, 256 k-points, spin-polarised, light settings) on 4 vCPUs, summing to 17 s.", "PBE+D3 relaxation (2 atoms, 8×8×8 k-mesh, 4 steps): 9 s on 4 vCPUs (Intel Xeon).", "PBE+D3 single point with band energies, 2 runs (2 atoms, 8×8×8 k-mesh): 1 s (bands at 2 k-points) and 5 s (bands at 108 k-points) on 4 vCPUs (Intel Xeon).", "s-dftd3, D3 dispersion energies at several volumes (2 atoms): 1 s on 4 vCPUs (AMD EPYC).", "Together these used 2.2 vCPU-minutes."]}}